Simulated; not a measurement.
{"formula": "Ca2Pd6InB", "space_group": "C2/m", "property": "optical response and colour of a metal", "method": {"name": "r²SCAN", "program": "dft", "known_error": "In our tests on 21 metals, its reflectance near 633 nm missed the measured one by 4 percentage points in the median, but by 19 to 28 in copper, TiN and AuAl₂, and in an earlier test by 38 in VN."}, "notes": ["The spectrum is that of independent particles, without local fields or spin–orbit coupling. The free electrons' damping isn't calculated, but taken as 0.1 eV. The transitions between bands are smeared by 0.1 eV, and their lifetimes, which would smooth peaks and dips, are left out.", "A reflectance is a flat surface's at normal incidence, and the colour is that of its mirror reflection in daylight. They and ε are means over polarisations. The film is free-standing and has that mean ε, and the sunlight is AM1.5G. The sphere is far smaller than the wavelength, and a value for a range is a mean over photon energy.", "The lowest plasmon is taken as the first energy at which ε₁ rises through zero with an ε₂ under 2, or under 5 if that zero is sharp. The strongest peak of energy loss can lie far higher. Over 8 eV ε₁ often grazes zero, so the plasmon can be many eV wide, and another zero could have counted. Its energy hasn't been tested against measurement."], "values": {"unscreened_plasma_energy_of_free_electrons_eV": 4.02, "least_unscreened_plasma_energy_over_polarisations_eV": 3.54, "polarisation_of_plasmon_and_onset": "in the direction in which the crystal conducts best", "lowest_plasmon_eV": 9.95, "interband_onset_eV": null, "reflectance_percent": {"450 nm": 56, "550 nm": 57, "633 nm": 57, "650 nm": 55}, "permittivity_at_633_nm": {"ε1": -2.2, "ε2": 23}, "interband_ε2": {"0.5 eV": 35, "0.75 eV": 30, "1 eV": 26, "1.25 eV": 23, "1.5 eV": 17, "2 eV": 22, "3 eV": 8.0, "5 eV": 3.8}, "plasmonic_quality_−ε1/ε2_at_633_nm": 0.1, "colour_CIELAB": {"L*": 81, "a*": -1, "b*": 2, "C*": 2}, "sunlight_absorbed_by_an_opaque_piece_percent": 42, "daylight_through_a_10_nm_film_percent": 26, "width_of_hyperbolic_range_eV": 0.0, "absorption_of_a_small_sphere_in_water_um2_per_um3": {"400 to 700 nm": 21, "700 to 1350 nm": 6.8}, "mean_interband_ε2_from_800_to_2500_nm": 26}, "structure": {"cell": {"a": 9.957, "b": 5.746, "c": 7.39, "beta": 116.99}, "sites": [["Ca", "4i", 0.2722, 0, 0.8121], ["Pd", "4i", 0.2682, 0, 0.3302], ["Pd", "8j", 0.0259, 0.2409, 0.3246], ["In", "2a", 0, 0, 0], ["B", "2d", 0, 0.5, 0.5]], "relaxed_in": "r²SCAN", "starting_structure": "a calculated one from the Alexandria database"}, "ground_state": {"method": "r²SCAN", "program": "dft", "energy_above_hull_meV_per_atom": 95, "magnetic_order": "none"}, "notes_on_the_results": {"notes": ["The free electrons' plasma energy is 4.02 eV (4.8 perpendicular to the ab plane, 3.6 along b and 3.5 along a). The plasmon is given for light polarised in the direction in which the crystal conducts best. That polarisation's ε₁ first rises through zero at 1.52 eV, but with an ε₂ of 12 that is too damped to count as a plasmon. The lowest zero that is sharp, or has little loss, is the plasmon at 9.95 eV.", "Up to 8 eV, the mean ε₂ of the transitions between bands has a local peak of 23 at 1.9 eV. For light polarised in the direction in which the crystal conducts best, the ε₂ of the transitions between bands is already over 1 at 0.3 eV, the lowest energy that is looked at, so no onset is given. A clear window, in which it stays under 1 just above the plasmon, is looked for only where the plasmon lies under 5 eV.", "At 633 nm, by axis, ε is −3.7 + 26i along b, −3.6 + 27i along a and 0.65 + 16i perpendicular to the ab plane. Depending on the polarisation, the reflectance runs from 49 to 61%, a contrast of 12 points.", "The absorption of a small sphere of it in water has no strong, clear peak between 0.5 and 5 eV, but rises to 79 μm² per μm³ by 5 eV. The sphere's plasmon needs ε₁ near −3.5 and a small ε₂.", "From 7.08 eV to 8 eV, the highest that is looked at, ε₁ is negative for one polarisation and positive for another, and that is the widest of several such stretches. But to count as hyperbolic it has to be larger in size than ε₂ in both, and no such range is 0.05 eV wide. Within that stretch it comes nearest at 7.21 eV, where ε is −0.66 + 4.2i perpendicular to the ab plane and 0.59 + 4.1i along b.", "The remaining notes are on the crystal's structure and ground state.", "The crystal's structure is within 0.1 Å of space group R-3m."]}, "run_times": {"this_property": ["r²SCAN single point with independent-particle optics (10 atoms, 320 k-points, 160-point k-mesh for the optics, 168 bands, k·p interpolation between the k-points): 44 s on 16 vCPUs (AMD EPYC)."]}}